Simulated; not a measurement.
{"film": "amorphous In–Zn oxide (In:Zn = 5:1)", "defect": "one added H", "method": "Plane-wave PAW DFT in VASP 6.6.1, with the potentials In_d, Ga_d_GW, Zn, O and H, at 450 eV, in a periodic amorphous cell of about 72 metal atoms, made self-consistent at the one k-point (¼, ¼, ¼). Each run begins with a rough one in PBEsol, which in a charged cell gives a BRMIX warning, as it starts from neutral atoms. Every run is a single point at a structure that r²SCAN relaxed in our DFT code, in a cell that a learned potential had quenched. A defect's structure is a minimum from a search about one site. It needn't be the lowest there, nor its charge the stable one. The cell has one defect for about 100 O, and a uniform background cancels any charge. Its O are matched to the perfect film's by the least movement, which also names any vacant site, and a distance from the defect is from the nearest of that site and its H. r²SCAN and LAK are meta-GGAs, and HSE06 is a screened hybrid. A quadrupole coupling, as NMR sees it, is C_Q = eQV_zz/h, where V_zz is the largest principal value in size of the electric field gradient at the nucleus, with the atoms at rest and no spin. η is that tensor's asymmetry, from 0 to 1, and near 1 the sign of C_Q means little. Q is 2.85783 for ²H, −25.58 for ¹⁷O, 772 for ¹¹⁵In, 107 for ⁷¹Ga and 122 for ⁶⁷Zn, in mb (Pyykkö, Mol. Phys. 116, 1328, 2018), the last good to 8%. The cores are frozen, so their polarisation is left out. The atoms described are any H, any hydroxyl's O, the nearest metal to any H on metal and, where electrons are trapped, the nearby metal or pair of metals whose spheres gain most s electrons in r²SCAN. Beside an H, those must also match the metals that hold the electrons in our DFT code. If that leaves no O or no metal, the most changed one is added, which is that within 4 Å whose 1s level the defect moves most, up or down. In, Ga and Zn count as bonded to O within 2.65, 2.35 and 2.5 Å, and to H within 2.45, 2.2 and 2.25, and H to O within 1.3.", "film's_making": "The film is modelled by 7 cubic, periodic and stoichiometric cells of 174 atoms, with no surface and no hydrogen of their own. A learned potential cooled each from a melt, at 30 K/ps from 1,900 to 700 K, at no pressure. Most compositions were cooled more slowly, but those like this one then tend to crystallise. 1 more of this film's cells was dropped for beginning to crystallise. r²SCAN relaxed the cells to zero pressure, though a cube keeps a shear stress of about 1 GPa, and aged them: it put a vacancy (neutral, and +2) or a proton at each O, or a hydride beside each metal atom, relaxed, undid that and relaxed again, and kept any form that was over 0.04 eV lower with no O–O or metal–metal bond. A wider search can still find lower ones. A sputtered or ALD film isn't made so, and its structure may differ.", "known_errors": "Against PySCF's r²SCAN with all electrons in 11 small molecules, the gradients at In, Ga and Zn were on average 10 to 12% too small with the usual potentials, and 2 to 4% with semicore ones, which free the next s and p shells. With either they were about 4% too small at O, and 3% too large at H. In four cells of amorphous InGaZnO₄, semicore potentials raised In's by 10%, Ga's by 9% and Zn's by 4%. No value here is corrected for that. In five defects' cells with the usual potentials, a cutoff of 600 eV or four k-points moved an element's in r²SCAN by under 1% on average. No larger cell was tried, and no second code has repeated a film.", "lab_check": "Against seven measured couplings of Zn, Ga and O in crystalline oxides and hydroxides, r²SCAN's median miss was 20%, which misses our bar of 15%, LAK's 20% and HSE06's 18%. r²SCAN's were 20 to 26% too small at three Ga, 43% at the one Zn, and up to 17% too large at three O. With semicore potentials, which we tried afterwards, its median miss was 18%. We found none at In or H, or in a film.", "series": "Quadrupole couplings: added H atoms in amorphous In–Zn oxide (In:Zn = 5:1)", "cell": {"name": "cell 2, site 81", "atoms_with_no_defect": "In60 Zn12 O102", "side_Å": 13.31, "film's_density_g/cm³": 6.63}, "charge": "−1", "hydrogen_is": "H on metal", "atoms_within_4_Å_of_the_defect_or_described_below,_by_their_numbers_in_this_cell,_xyz_in_Å": "H 174: 0.00 0.00 0.00; In 57: -1.44 0.92 0.86; In 4: -0.02 -1.87 0.46; In 30: 0.34 0.38 -2.04; O 81: -0.96 1.82 -1.13; O 93: 0.24 -1.72 -1.69; O 99: -1.41 -0.98 1.84; O 86: 1.83 -1.23 1.32; O 153: 1.96 1.36 -1.04; O 135: 0.16 2.12 1.75; In 45: 0.63 2.96 -0.15; In 11: 3.20 0.31 0.41; O 132: -3.25 0.15 0.04; O 169: -2.04 -2.78 -0.21; In 24: -1.84 -2.52 -2.39; In 10: -3.48 -1.71 0.86", "about_this_form": ["This form came from a search for H on metal, which usually isn't the lowest at this charge: in r²SCAN a hydroxyl beside a metal–metal bond is often lower."], "nuclei": [{"nucleus": "²H of atom 174", "is": "an H on metal", "neighbours_(and_how_many_O_each_metal_has)": "In at 1.92 Å (5 O), In at 1.92 Å (5 O), In at 2.10 Å (5 O); nearest O at 2.35 and 2.43 Å", "C_Q_MHz": {"r²SCAN": -0.04, "LAK": -0.041, "HSE06": -0.04}, "η": {"r²SCAN": 0.41, "LAK": 0.41, "HSE06": 0.41}}, {"nucleus": "¹⁷O of atom 93", "is": "the most changed O within 4 Å", "neighbours_(and_how_many_O_each_metal_has)": "In at 2.14 Å (5 O), In at 2.18 Å (5 O), In at 2.28 Å (6 O), In at 2.33 Å (6 O)", "from_the_defect_Å": 2.43, "in_the_perfect_film": "In at 2.09 Å (5 O), In at 2.11 Å (5 O), In at 2.35 Å (6 O), In at 2.39 Å (6 O)", "moved_from_there_Å": 0.18, "in_the_perfect_film_in_r²SCAN": {"C_Q_MHz": -1.05, "η": 0.31}, "C_Q_MHz": {"r²SCAN": 2.43, "LAK": 2.35, "HSE06": 2.54}, "η": {"r²SCAN": 0.32, "LAK": 0.32, "HSE06": 0.3}}, {"nucleus": "¹¹⁵In of atom 57", "is": "the nearest metal to an H on metal", "neighbours": "O at 2.11, 2.13, 2.14, 2.19 and 2.24 Å; H at 1.92 Å; nearest metal In at 3.07 Å", "from_the_defect_Å": 1.92, "in_the_perfect_film": "O at 2.06, 2.09, 2.10, 2.14 and 2.16 Å; nearest metal Zn at 3.06 Å", "moved_from_there_Å": 0.11, "in_the_perfect_film_in_r²SCAN": {"C_Q_MHz": -58, "η": 0.2}, "C_Q_MHz": {"r²SCAN": 127, "LAK": 125, "HSE06": 132}, "η": {"r²SCAN": 0.53, "LAK": 0.55, "HSE06": 0.5}}], "other_atoms_within_4_Å": {"columns": "the atom (and its neighbours), its distance from the defect in Å, C_Q in MHz in the perfect film in r²SCAN, the same here in r²SCAN, LAK and HSE06, and η here in r²SCAN", "rows": ["In 4 (5 O and 1 H, was 5 O) 1.92 88 -105 -107 -109 0.47", "In 30 (5 O and 1 H, was 5 O) 2.10 144 181 179 191 0.24", "O 81 (In4, was In3) 2.35 -1.87 1.00 0.91 1.06 0.24", "O 99 (In4, was In3) 2.52 4.94 2.79 2.54 2.93 0.52", "O 86 (In3Zn) 2.57 -1.82 -1.74 -1.64 -1.88 0.89", "O 153 (In3Zn) 2.61 -1.47 -1.52 -1.38 -1.68 0.31", "O 135 (In3Zn) 2.75 2.46 2.67 2.47 2.86 0.73", "In 45 (6 O) 3.03 -209 -186 -183 -195 0.97", "In 11 (6 O) 3.24 193 -188 -186 196 0.98", "O 132 (In3) 3.26 5.23 5.13 4.75 5.44 0.36", "O 169 (In4) 3.46 -2.99 -3.10 -2.96 -3.22 0.87", "In 24 (6 O) 3.93 226 202 198 213 0.89", "In 10 (6 O, was 5 O) 3.98 289 243 241 254 0.16"]}, "run_times": ["r²SCAN ground state, with core levels and field gradients, in VASP, 2 runs (174 to 175 atoms): 627 to 662 s each on 16 vCPUs (AMD EPYC).", "LAK ground state, with core levels and field gradients, in VASP (175 atoms): 511 s on 16 vCPUs (Intel Xeon).", "HSE06 ground state, with core levels and field gradients, in VASP (175 atoms): 4,518 s on 16 vCPUs (Intel Xeon)."]}